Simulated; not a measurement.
{"formula": "LaScRuO6", "space_group": "P312", "property": "optical response and colour of a metal", "method": {"name": "r²SCAN", "program": "dft", "known_error": "In our tests on 21 metals, its reflectance near 633 nm missed the measured one by 4 percentage points in the median, but by 19 to 28 in copper, TiN and AuAl₂, and in an earlier test by 38 in VN."}, "notes": ["The spectrum is that of independent particles, without local fields or spin–orbit coupling. The free electrons' damping isn't calculated, but taken as 0.1 eV. The transitions between bands are smeared by 0.1 eV, and their lifetimes, which would smooth peaks and dips, are left out.", "A reflectance is a flat surface's at normal incidence, and the colour is that of its mirror reflection in daylight. They and ε are means over polarisations. The film is free-standing and has that mean ε, and the sunlight is AM1.5G. The sphere is far smaller than the wavelength, and a value for a range is a mean over photon energy.", "These are the figures of the magnetic order that is given, and can change much with that order. The plasma energy and colour can be far off if the moments are false. r²SCAN misplaces the f levels of La, so the transitions from or to them are unreliable.", "The lowest plasmon is taken as the first energy at which ε₁ rises through zero with an ε₂ under 2, or under 5 if that zero is sharp. The strongest peak of energy loss can lie far higher.", "The remaining notes are on the crystal's structure and ground state.", "Without a U, r²SCAN can turn an insulating oxide or halide with moments into a metal.", "r²SCAN can give a metal moments that are too large, or that the real one lacks, and can choose the wrong order."], "caution": "The crystal's structure or ground state is in some doubt; see the notes after the results.", "values": {"unscreened_plasma_energy_of_free_electrons_eV": 0.99, "least_unscreened_plasma_energy_over_polarisations_eV": 0.73, "polarisation_of_plasmon_and_onset": "along c", "lowest_plasmon_eV": 0.86, "interband_onset_eV": null, "width_of_clear_window_above_plasmon_eV": 0.53, "reflectance_percent": {"450 nm": 28, "550 nm": 29, "633 nm": 23, "650 nm": 23}, "permittivity_at_633_nm": {"ε1": 7.7, "ε2": 2.2}, "interband_ε2": {"0.5 eV": 13, "0.75 eV": 0.37, "1 eV": 0.04, "1.25 eV": 1.4, "1.5 eV": 1.5, "2 eV": 2.3, "3 eV": 5.1, "5 eV": 1.1}, "colour_CIELAB": {"L*": 60, "a*": -4, "b*": 0, "C*": 4}, "sunlight_absorbed_by_an_opaque_piece_percent": 75, "daylight_through_a_10_nm_film_percent": 57, "width_of_hyperbolic_range_eV": 0.04, "absorption_of_a_small_sphere_in_water_um2_per_um3": {"400 to 700 nm": 14, "700 to 1350 nm": 2.0}, "mean_interband_ε2_from_800_to_2500_nm": 1.8}, "structure": {"cell": {"a": 5.275, "c": 5.131}, "sites": [["La", "1a", 0, 0, 0], ["Sc", "1d", "1/3", "2/3", 0.5], ["Ru", "1f", "2/3", "1/3", 0.5], ["O", "6l", 0.3784, 0.0246, 0.7118]], "relaxed_in": "r²SCAN", "starting_structure": "a calculated one from the Alexandria database"}, "ground_state": {"method": "r²SCAN", "program": "dft", "energy_above_hull_meV_per_atom": 78, "magnetic_order": "ferromagnetic"}, "notes_on_the_results": {"notes": ["The free electrons' plasma energy is 0.99 eV (0.7 across c and 1.4 along c). The plasmon is given for light polarised along c, where the crystal conducts best. With the transitions between bands, the lowest plasmon lies at 0.86 eV, where that polarisation's ε₁ rises through zero and ε₂, with the free electrons' part, is 0.29. By axis, the lowest plasmons are: 0.79 eV across c and 0.86 eV along c.", "Up to 8 eV, the mean ε₂ of the transitions between bands has local peaks of 6.3 at 2.6 eV and 6.2 at 7.6 eV. For light polarised along c, the ε₂ of the transitions between bands is already over 1 at 0.3 eV, the lowest energy that is looked at, so no onset is given. But it falls under 1 higher up. Counting only energies below 5 eV, it stays there longest from 0.63 eV, and that stretch ends at 1.40 eV. It stays under 1 from the plasmon up to 1.40 eV, which is a clear window of 0.53 eV.", "At 633 nm, depending on the polarisation, it reflects 24% across c and 21% along c, a contrast of 3 points.", "Between 0.5 and 5 eV, a small sphere of it in water absorbs with its most prominent peak at 0.72 eV, where its cross-section for each volume is 74 μm² per μm³ and ε is −3.6 + 0.63i for the polarisation that absorbs most. The sphere's plasmon needs ε₁ near −3.5 and a small ε₂.", "From 7.72 eV to 8 eV, the highest that is looked at, ε₁ is negative for one polarisation and positive for another, and that is the widest of several such stretches. But to count as hyperbolic it has to be larger in size than ε₂ in both, and no such range is 0.05 eV wide. Within that stretch it comes nearest at 7.75 eV, where ε is 0.22 + 5.5i across c and −0.30 + 5.9i along c.", "The remaining notes are on the crystal's structure and ground state.", "The Ru ions lie on a symmetry axis and, by a rough count from the net moment, may have their d level partly filled. Uniform strains that split it led to no clearly lower state, but no run started from a Jahn–Teller distortion that alternates from ion to ion. So r²SCAN could have missed a gap that needs such a distortion, or an order of the orbitals or charges.", "The ground state leaves out spin–orbit coupling, which is strong on Ru, and can change or remove the moments, and with them the order and any gap."]}, "run_times": {"this_property": ["r²SCAN single point with independent-particle optics (9 atoms, 1,440 k-points, 61 empty bands, spin-polarised): 11 min on 16 vCPUs (AMD EPYC)."]}}